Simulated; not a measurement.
{"formula": "BaSi4O9", "space_group": "P-6c2", "property": "vacancy", "of": {"defect": "Si vacancy", "site": ["Si", "6k", 0.4544, 0.0328, 0.25], "charge": 0}, "method": {"name": "r²SCAN supercell, relaxed in a fixed cell", "program": "dft", "known_error": "In 25 pure metals the vacancy's energy was 0.3 eV from the measured one on average and up to 1.1 eV off, and five vacancies other than O's in compounds with a gap were 0.2 to 1.1 eV too low; no alloy or metallic compound was checked, and of magnetic compounds only two oxides, whose O vacancies were 0.3 and 0.9 eV too high."}, "notes": ["Those differ slightly, which adds to the error of any difference between the runs, and can by itself fail a check.", "It is in a supercell of 84 atoms that repeats every 11.3 Å.", "In the compound the chemical potential of Si is at most its element's, and wherever it is lower, the vacancy costs less by as much.", "Only the neutral defect was calculated, though in a crystal with a gap a charged one may cost less.", "An element's sites are numbered in the order in which the structure lists them.", "The remaining notes are on the crystal's structure and ground state.", "The gap in r²SCAN is typically 20 to 30% too narrow, by our tests."], "caution": "Some of these results are doubtful; see the notes after them.", "values": {"formation_energy_with_its_atom_put_in_its_element_eV": 12.21, "the_same_with_no_atom_moved_eV": 15.72, "element_as": "Si (space group Fd-3m)", "change_of_net_moment_muB": 2.0}, "structure": {"cell": {"a": 6.511, "c": 9.376}, "sites": [["Ba", "2a", 0, 0, 0], ["Si", "2c", "1/3", "2/3", 0], ["Si", "6k", 0.4544, 0.0328, 0.25], ["O", "6k", 0.4024, 0.2567, 0.25], ["O", "12l", 0.1102, 0.4395, 0.107]], "relaxed_in": "r²SCAN", "starting_structure": "a calculated one from the Materials Project"}, "ground_state": {"method": "r²SCAN", "program": "dft", "energy_above_hull_meV_per_atom": 9, "magnetic_order": "none"}, "notes_on_the_results": {"notes": ["Of the sites that DFT relaxed, the cheapest is Si2.", "Relaxing moves the nearest atoms: 4 O by between 1.03 Å inwards and 0.61 Å outwards. That counts only the distance from the site, and the whole move is up to 1.53 Å. The distances that shorten by 0.4 Å or more, to under 3.6 Å, are 1 O–O from 2.68 to 1.23 Å, 3 Ba–O from 3.28 to 2.68 Å, 1 Ba–O from 4.50 to 3.53 Å, 1 O–Si from 3.97 to 2.99 Å, 1 O–Si from 3.50 to 3.09 Å, 1 O–Si from 3.97 to 3.29 Å and 8 more, which may include new bonds.", "The crystal's gap in r²SCAN is 5.05 eV, and the vacancy leaves 2.0 electrons in it, about 0.3 eV above the valence band, and 1.0 empty states in it, about 1.9 eV above the valence band, and 1.0 empty states in it, about 2.2 eV above the valence band. Further filled levels lie up to about 0.2 eV above the valence band.", "Many real oxides, nitrides and halides trap a hole on one or two anions beside a cation's vacancy, and a functional without exact exchange tends to spread it. So such a vacancy's empty levels may lie much deeper in the gap, and nothing here shows that it is a shallow acceptor.", "A learned potential (PET-OMat) gave DFT its first guess. It also pushed the atoms around this vacancy to look for other minima, and the lowest that it reached in that way led DFT to a higher form. Six further starting structures for DFT, on one of the sites, had a new bond or two between the vacancy's anions. Those gave no clearly lower form. The lowest form with a new pair of O that had no moment was also relaxed with spin started on those atoms. That gave no clearly lower form. Each guess in which two O had paired was also relaxed with spin on them from its first step. That gave the lowest form. Such a search can miss a still lower form. Also relaxed: Si2 from a starting structure with spin on its paired O, 0.05 eV higher (its largest move is O's 2.93 Å and its shortest new contact is O–O at 1.24 Å); Si2 from a pushed guess, 0.47 eV higher (its largest move is O's 1.80 Å, its shortest new contact is O–O at 1.32 Å and its highest filled level lies about 0.7 eV above the valence band); Si2 from the undistorted crystal, 0.62 eV higher (its largest move is O's 2.10 Å, its shortest new contact is O–O at 1.29 Å and its highest filled level lies about 1.0 eV above the valence band); Si2 from a starting structure with bonded anions, 0.64 eV higher; Si2 from a starting structure with bonded anions, 1.60 eV higher; Si2 from a starting structure with bonded anions, 1.63 eV higher; Si2 from a starting structure with bonded anions, 2.45 eV higher. Part of that comparison is only on the relaxation's coarser k-points. A further site was relaxed only with that potential, which puts Si1 higher, though it can misrank them."]}, "run_times": {"this_property": ["The learned potential PET-OMat, relaxations of a supercell with a vacancy (83 atoms, 2 defect positions): 97 s on 16 vCPUs (Intel Xeon).", "r²SCAN relaxation in a fixed cell, 13 runs (9 k-points): from 37 s (84 atoms, 6 steps) to 2.6 min (83 atoms, 29 steps) on 16 vCPUs, summing to 20 min.", "r²SCAN single point, 17 runs (83 atoms): from 26 s to 57 s (both of those: 9 k-points, spin-polarised) on 16 vCPUs (AMD EPYC), summing to 12 min.", "r²SCAN single point, 8 runs: from 12 s (28 atoms, 3×3×3 k-mesh) to 12 min (83 atoms, 16 k-points, spin-polarised) on 4 vCPUs, summing to 33 min.", "r²SCAN single point, 2 runs (83 atoms, 9 k-points, spin-polarised): 6.5 to 9.8 min each on 4 vCPUs (Intel Xeon).", "Together these used 12 vCPU-hours.", "Its runs, timed or not, include those on the perfect crystal, but not any shared ones behind its element's energy."]}}